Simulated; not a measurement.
{"formula": "Ba4Zn4Al", "space_group": "P4_2/n", "property": "orbital make-up of the electronic states", "method": {"name": "r²SCAN, with Löwdin's projections of the states", "program": "our DFT code", "known_error": "In our tests on 61 crystals, our DFT code and VASP agreed within 0.05 eV on a centre and 1 point on a share nine times in ten, but another choice of orbitals often changes a share by 10 to 60% of itself, and typically moves a centre by 0.1 eV, or by 0.3 for an early metal's d and 0.7 for a metal's p."}, "notes": ["Our DFT code projects the states on free atoms' orbitals, made orthogonal by Löwdin's method, and our own script averages over energy, so counts and shares are approximate.", "A shell's centre is the mean energy of the middle 80% of its filled states, over all its element's atoms, and its marks are the means around their 10% and 90% points. Its count includes its share of the bonds, so a formally empty shell has one too.", "In our tests against measurement (in arXiv:1505.05245 and arXiv:2007.11150), r²SCAN put the d states of Zn and Cd 1.6 to 3.2 eV too high.", "Energies are from the Fermi level, and states are counted down to −17 eV. A shell may have gaps between its marks, so its centre is a mean and needn't be a level. Weight in a distant band can pull a mark far out, and the centre too.", "Densities of states are of both spins, and are converged to about 5%, except beside narrow peaks and in dips. Those at the Fermi level are averaged over about 0.1 eV, so beside a steep edge they take in its tail.", "The rest of the states lies in shells that aren't named, such as most elements' outer s, or in no orbital, as between the atoms. Most metals' empty p shells aren't projected on, so their neighbours' counts and shares take in part of that weight.", "The empty d shell of Ba is projected on for the shares, and not for the counts.", "The d shell of Ba is wide enough to take in part of the neighbours' states, so its weight at the Fermi level can be too high.", "These states are calculated without spin–orbit coupling, which would split Ba 5p."], "values": {"filled_shells": {"Ba 5p": {"electrons_per_atom": 6.0, "centre_eV": -14.27, "lower_mark_eV": -14.7, "upper_mark_eV": -14.0}, "Zn 3d": {"electrons_per_atom": 10.0, "centre_eV": -7.32, "lower_mark_eV": -7.5, "upper_mark_eV": -7.2}, "Al 3p": {"electrons_per_atom": 3.6, "centre_eV": -1.95, "lower_mark_eV": -5.0, "upper_mark_eV": -0.4}}, "states_at_the_fermi_level_per_eV_per_atom": 0.87, "mean_states_per_eV_per_atom_in_ranges_from_the_fermi_level": {"−1.5 to 0 eV": 0.64, "−0.3 to 0 eV": 0.79, "0 to 0.3 eV": 0.92, "0 to 1.5 eV": 0.85}, "shares_at_the_fermi_level_percent": {"Ba 5d": 65, "Al 3p": 8, "the rest": 27}, "states_at_the_fermi_level_per_eV_per_atom_of_its_element": {"Ba 5d": 1.27, "Zn 3d": 0.008, "Al 3p": 0.59}}, "structure": {"origin_choice": 2, "cell": {"a": 9.363, "c": 6.859}, "sites": [["Ba", "8g", 0.0273, 0.6789, 0.0992], ["Zn", "8g", 0.0256, 0.3741, 0.4003], ["Al", "2a", 0.25, 0.25, 0.25]], "relaxed_in": "r²SCAN", "starting_structure": "a calculated one from the Alexandria database"}, "ground_state": {"method": "r²SCAN", "program": "our DFT code", "energy_above_hull_meV_per_atom": 98, "magnetic_order": "none"}, "notes_on_the_results": {"notes": ["Within 1.5 eV of the Fermi level the density of states, per eV and atom and averaged over about 0.1 eV, is highest (1.02) at +0.60 eV. Within 1.5 eV of the Fermi level it is lowest (0.41) at −1.45 eV."]}, "run_times": {"this_property": ["Our DFT code, r²SCAN single point with density of states, 2 runs (18 atoms, 80 k-points, 490-point k-mesh for the density of states): 45 to 65 s each on 16 vCPUs.", "Of these, the runs added for the analysis of the shells (methods run: r²SCAN) used 12 vCPU-minutes.", "Of these, the runs added for the analysis of the Fermi level (methods run: r²SCAN) used 17 vCPU-minutes.", "A calculation may also rest on runs that weren't added for it."]}}